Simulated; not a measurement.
{"material": "P6₃/mmc CuS(0001) on Fm-3m YSb(100)", "family": "joints between two conductors", "design": {"substrate": "YSb", "film": "CuS", "fit": 1}, "method": "One abrupt interface between two stoichiometric slabs in vacuum, at 0 K, with the film strained to the substrate. Indices are on the axes of each space group's standard setting. Each crystal was relaxed beforehand in r²SCAN+rVV10 in VASP. The learned potential PET-MAD ranked its faces and endings, and with D3 chose the arrangement, and but for magnetic metals and some other magnets set the film's thinning and inner displacements and each slab's far face, which DFT holds as they are. r²SCAN+rVV10 in our DFT code (PAW, 480 eV, dipole correction) relaxed up to 6 Å on each side of the interface, and the same atoms of each slab alone, for up to three pairs of endings. The values are those of the pair whose joined cell has the lowest energy in that DFT, once their unlike far faces are allowed for. The joined cells have the same atoms, and what one far face costs more than another is taken from single points of the same method, on slabs as wide as one repeat of the ending, which have those far faces, as the potential relaxed them, under the same top.", "check_against_measurements": {"summary": "The works were compared with published values for 30 pairs. The 6 pairs of solid elements, whose values rest on estimated surface energies, were 0.27 J/m² off (root mean square), but the 24 of a metal on a carbide, nitride or boride, mostly measured as liquid drops and then raised by 28% (the median by which the solid metals' calculated surface energies exceed their liquids' measured surface tensions), were 1.3 J/m² too high on average, and their differences hardly beat predicting none (1.15 against 1.26 J/m²). The work functions of 41 faces, nearly all of elements, were 0.31 eV off, and 0.11 eV too low on average. Works between other compounds, and the distance, are unchecked. About a fifth of the library was added after this comparison: most of its magnets, ordered alloys and semimetals, every crystal of over 24 atoms, and those with Pr, Nd or a noble gas.", "properties": {"work of separation": {"bar": "missed, with an error in a change of 1.18 J/m², against a bar of 0.45 and 1.44 for predicting no change", "least_change_taken_as_resolved": "1.45 J/m²"}, "contact potential": {"bar": "missed, with an error in a change of 0.41 eV, against a bar of 0.30 and 0.82 for predicting no change", "least_change_taken_as_resolved": "0.45 eV"}}}, "warnings": ["Nothing tests how far the two crystals would react in time, or whether this interface could be grown. Other faces, endings or oxygen contents can give very different values."], "caution": "Some of these results are doubtful; see the notes after them.", "substrate": {"formula": "YSb", "space_group": "Fm-3m", "lattice_lengths_A": [6.192, 6.192, 6.192], "face": "(100)", "cells_in_the_ending": 1, "outer_planes_before_relaxing": "YSb, YSb at 3.1 Å", "on_the_relaxed_bare_face": "each element's outermost atom lies at a depth of 0.0 Å for Sb and 0.2 Å for Y", "bare_work_function_eV": 4.08}, "film": {"formula": "CuS", "space_group": "P6_3/mmc", "lattice_lengths_A": [3.755, 3.755, 16.253], "face": "(0001)", "cells_in_the_ending": 1, "outer_planes_before_relaxing": "CuS, Cu at 2.3 Å", "on_the_relaxed_bare_face": "each element's outermost atom lies at a depth of 0.0 Å for Cu and 0.2 Å for S", "note": "The lattice lengths are the unstrained crystal's, and the bare levels the strained film's.", "bare_work_function_eV": 5.24}, "fit": "5 cells of CuS(0001) on 3 of YSb(100), with [1-100] along [001], in 57.5 Å² and 84 atoms; the film is strained by −1.1% and −4.8% in the plane and +1.4% along its normal", "values": {"work_of_separation_J_per_m2": 0.93, "shortest_distance_across_A": 2.6, "contact_potential_eV": 1.16}, "standard_errors": {}, "definitions": {"work_of_separation_J_per_m2": "The energy to part the interface into two relaxed slabs, with the film still strained.", "shortest_distance_across_A": "The shortest distance between an atom of the substrate and one of the film.", "contact_potential_eV": "The film's work function less the substrate's, on the bare faces that join."}, "search": ["the learned potential PET-MAD, with D3's dispersion, relaxed 32 placings of 2 pairs of endings, and has a work of separation of 1.24 J/m² for this one", "YSb ends, before relaxing and in one cell of its face, in YSb, YSb at 3.1 Å", "CuS ends, before relaxing and in one cell of its face, in CuS, Cu at 2.3 Å"], "other_endings": ["in the same DFT with CuS ending in Cu, S at 0.7 Å, S at 2.8 Å, which ranks 0.48 J/m² behind: contact potential −0.54 eV and work of separation 1.25 J/m², with a bare work function of 3.54 eV for CuS and Cu–Sb nearest across (its joined cell's furthest atom, of S, moved 0.28 Å)"], "bonding": "shortest distance across 2.60 Å (Cu–Sb, the film's atom first); contacts within 1.17 times their covalent radii and 0.7 Å of both atoms' shortest: Cu–Sb 7.0 per nm² at 2.60–2.73 Å, S–Y 8.7 per nm² at 2.81–3.40 Å, Cu–Y 12.2 per nm² at 2.91–3.40 Å", "structure": {"cell_A": [[4.379, 4.379, 0.0], [-8.757, 4.379, 0.0], [0.0, 0.0, 40.32]], "symbols": "Y Sb Y Sb Y Sb Y Sb Y Sb Y Sb Y Sb Y Sb Y Sb Y Sb Y Sb Y Sb Cu S S Cu Cu S Cu S S Cu Cu S Cu S S Cu Cu S Cu S S Cu Cu S Cu S S Cu Cu S Cu S S Cu Cu S Cu S S Cu Cu S Cu S S Cu Cu S Cu S S Cu Cu S Cu S S Cu Cu S", "substrate_atoms": 24, "positions_from_the_learned_potential_A": [[-2.19, 6.58, 7.4], [-4.38, 4.39, 7.15], [-4.38, 4.38, 10.31], [-2.19, 6.57, 10.39], [-2.19, 6.54, 13.43], [-4.41, 4.37, 13.41], [-4.46, 4.27, 16.6], [-2.21, 6.46, 16.42], [2.19, 2.2, 7.4], [-0.0, 0.01, 7.15], [0.0, 0.01, 10.31], [2.19, 2.2, 10.39], [2.18, 2.23, 13.45], [-8.75, 4.38, 13.42], [-4.37, 8.66, 16.6], [2.17, 2.17, 16.5], [-2.19, 2.2, 7.4], [-0.0, 4.39, 7.15], [0.0, 4.38, 10.31], [-2.19, 2.2, 10.39], [-2.18, 2.2, 13.43], [0.02, 4.39, 13.48], [0.18, 4.56, 17.22], [-2.02, 2.34, 16.4], [-5.15, 4.18, 33.17], [-2.26, 7.06, 32.88], [-2.27, 7.07, 30.69], [-7.26, 4.7, 29.94], [-5.2, 4.11, 27.64], [-7.22, 4.73, 27.64], [-7.25, 4.7, 25.31], [-2.26, 7.06, 24.56], [-2.24, 7.07, 22.44], [-5.12, 4.17, 21.65], [-6.94, 5.12, 18.76], [-4.93, 4.43, 19.35], [0.98, 2.43, 33.17], [-0.51, 0.93, 32.88], [-0.52, 0.94, 30.69], [-1.13, 2.95, 29.94], [0.93, 2.36, 27.64], [-1.09, 2.97, 27.64], [-1.12, 2.95, 25.31], [-0.5, 0.93, 24.56], [-0.52, 0.92, 22.47], [0.98, 2.4, 21.78], [-1.33, 2.78, 18.83], [0.73, 2.47, 19.59], [-4.27, 7.68, 33.17], [-5.77, 6.19, 32.88], [-5.77, 6.19, 30.69], [2.37, 3.83, 29.94], [-4.33, 7.62, 27.64], [2.42, 3.85, 27.64], [2.39, 3.82, 25.31], [-5.76, 6.18, 24.56], [-5.74, 6.19, 22.44], [-4.26, 7.7, 21.65], [2.49, 3.56, 18.82], [-4.12, 7.93, 19.36], [-1.65, 5.06, 33.17], [-3.14, 3.56, 32.88], [-3.15, 3.57, 30.69], [-3.76, 5.58, 29.94], [-1.7, 4.99, 27.64], [-3.71, 5.6, 27.64], [-3.74, 5.57, 25.31], [-3.13, 3.56, 24.56], [-3.12, 3.54, 22.46], [-1.64, 5.04, 21.74], [-3.35, 5.97, 18.75], [-1.58, 4.91, 19.5], [-2.52, 1.55, 33.17], [0.36, 4.44, 32.88], [0.36, 4.44, 30.69], [-0.26, 6.46, 29.94], [-2.58, 1.49, 27.64], [-0.21, 6.48, 27.64], [-0.24, 6.45, 25.31], [0.37, 4.43, 24.56], [0.35, 4.4, 22.5], [-2.56, 1.5, 21.74], [-0.22, 6.67, 19.35], [1.72, 5.59, 19.52]], "relaxed_positions_A": [[-2.19, 6.58, 7.4], [-4.38, 4.39, 7.15], [-4.38, 4.38, 10.31], [-2.19, 6.57, 10.39], [-2.19, 6.55, 13.42], [-4.4, 4.37, 13.42], [-4.48, 4.32, 16.56], [-2.23, 6.49, 16.43], [2.19, 2.2, 7.4], [-0.0, 0.01, 7.15], [0.0, 0.01, 10.31], [2.19, 2.2, 10.39], [2.18, 2.21, 13.44], [-8.76, 4.39, 13.44], [-4.38, 8.69, 16.6], [2.15, 2.21, 16.53], [-2.19, 2.2, 7.4], [-0.0, 4.39, 7.15], [0.0, 4.38, 10.31], [-2.19, 2.2, 10.39], [-2.2, 2.19, 13.43], [0.0, 4.39, 13.51], [0.14, 4.6, 17.13], [-2.02, 2.37, 16.45], [-5.15, 4.17, 33.19], [-2.26, 7.06, 32.9], [-2.27, 7.06, 30.72], [-7.26, 4.7, 29.97], [-5.2, 4.11, 27.66], [-7.22, 4.72, 27.66], [-7.25, 4.69, 25.34], [-2.26, 7.05, 24.58], [-2.24, 7.08, 22.47], [-5.11, 4.16, 21.65], [-6.89, 5.14, 18.81], [-4.88, 4.38, 19.34], [0.98, 2.42, 33.19], [-0.51, 0.93, 32.9], [-0.52, 0.93, 30.72], [-1.13, 2.95, 29.97], [0.93, 2.36, 27.66], [-1.09, 2.97, 27.66], [-1.12, 2.94, 25.34], [-0.5, 0.92, 24.58], [-0.52, 0.91, 22.5], [0.98, 2.4, 21.85], [-1.28, 2.78, 18.9], [0.73, 2.44, 19.68], [-4.27, 7.68, 33.19], [-5.77, 6.18, 32.9], [-5.77, 6.19, 30.72], [2.37, 3.82, 29.97], [-4.33, 7.61, 27.66], [2.42, 3.84, 27.66], [2.39, 3.82, 25.34], [-5.76, 6.18, 24.58], [-5.73, 6.18, 22.47], [-4.26, 7.69, 21.65], [2.5, 3.5, 18.91], [-4.08, 7.95, 19.37], [-1.65, 5.05, 33.19], [-3.14, 3.56, 32.9], [-3.15, 3.56, 30.72], [-3.76, 5.57, 29.97], [-1.7, 4.98, 27.66], [-3.71, 5.6, 27.66], [-3.74, 5.57, 25.34], [-3.13, 3.55, 24.58], [-3.11, 3.54, 22.49], [-1.63, 5.05, 21.76], [-3.34, 5.97, 18.77], [-1.59, 4.9, 19.53], [-2.52, 1.55, 33.19], [0.36, 4.43, 32.9], [0.36, 4.44, 30.72], [-0.26, 6.45, 29.97], [-2.58, 1.48, 27.66], [-0.21, 6.47, 27.66], [-0.24, 6.44, 25.34], [0.37, 4.43, 24.58], [0.37, 4.42, 22.52], [-2.55, 1.51, 21.71], [-0.2, 6.61, 19.61], [1.73, 5.56, 19.49]], "largest_force_eV_per_A": 0.026}, "notes_on_the_results": {"warnings": ["YSb has few states at its Fermi level, which its faces, strain or doping can therefore move, and it's calculated without spin–orbit coupling.", "The comparison with measurements ranked the pairs of endings by their works of separation less the learned potential's costs of cutting their faces, and wasn't repeated with this ranking."]}, "run_times": ["structure search with the learned potential PET-MAD and D3 (84 atoms): 180 s on 16 vCPUs (AMD EPYC).", "r²SCAN+rVV10 relaxation of a slab in our DFT code, 5 runs (24 to 84 atoms): 21 to 177 s each on 16 vCPUs (AMD EPYC, Intel Xeon).", "r²SCAN+rVV10 single point of a slab in our DFT code, 2 runs (84 atoms): 155 to 279 s each on 60 vCPUs (AMD EPYC, Intel Xeon).", "r²SCAN+rVV10 single point of a slab in our DFT code, 3 runs (24 to 60 atoms): 35 to 129 s each on 16 vCPUs (AMD EPYC).", "r²SCAN+rVV10 single points of two or three slabs that differ in their far faces, for the ranking, in our DFT code (12 to 24 atoms): 99 s on 16 vCPUs (Intel Xeon)."]}